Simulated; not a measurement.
{"formula": "LaTaN3", "space_group": "P1", "property": "relaxed structure and formation energy", "method": {"name": "r²SCAN", "program": "dft", "known_error": "On compounds other than oxides and halides in our tests, it missed measured formation enthalpies by 0.06 eV per atom and volumes by 1.6% on average. Its competing phases and elements may have used any of our builds. Put on one zero, their energies agreed within 0.13 meV per atom in nine of ten, but about one magnetic run in fifty ended in another state."}, "notes": ["DFT took every step of the relaxation. No distortion of lower symmetry was looked for, except any that an order of spins or orbitals brings, so the crystal may be unstable against one.", "The values with spin–orbit coupling rest on a further run, with no atom moved. All the others leave it out.", "The hull is built from a list of measured and predicted phases of these elements, in the same method. Most of those were relaxed by a learned potential and then loosely by DFT, which in a few left the potential's cell as it was.", "In our tests the cohesive energies of 22 transition metals missed by 0.4 eV per atom on average, and a compound carries its elements' errors in proportion.", "A label such as La1 counts that element's sites, in the structure's order.", "The formation energy is relative to double hcp La, bcc Ta and N₂ molecules.", "The gap in r²SCAN is typically 20 to 30% too narrow, by our tests."], "caution": "Some of these results are doubtful; see the notes after them.", "values": {"formation_energy_eV_per_atom": -1.362, "energy_above_hull_meV_per_atom": 71, "cohesive_energy_eV_per_atom": 6.61, "band_gap_eV": 1.75, "gap_is_direct": false, "least_direct_gap_eV": 1.86, "density_g_per_cm3": 8.83, "volume_Å3_per_atom": 13.61, "magnetic_order": "none", "formation_energy_with_spin_orbit_eV_per_atom": -1.359, "band_gap_with_spin_orbit_eV": 1.69, "least_direct_gap_with_spin_orbit_eV": 1.8, "dimensions_of_bonding": 3, "is_polar": true, "nearest_neighbours_Å": {"N–N": 1.43, "Ta–N": 1.92, "La–N": 2.53}, "neighbours": {"La1": "12 N (8 at 2.55 to 2.74 and 4 at 3.37 to 3.70 Å), 7 Ta at 3.39 to 3.69 Å and 3 La (1 at 3.68 and 2 at 3.85 Å) [distorted LaN₁₂ cuboctahedron]", "La2": "12 N at 2.53 to 3.59 Å, 7 Ta at 3.37 to 3.73 Å and 3 La (1 at 3.68 and 2 at 3.85 Å) [distorted LaN₁₂ cuboctahedron; 1 more N at 4.22 Å]", "Ta1": "6 N at 1.92 to 2.35 Å and 7 La at 3.37 to 3.69 Å", "Ta2": "6 N (5 at 1.93 to 2.18 and 1 at 2.67 Å) and 7 La at 3.41 to 3.73 Å [TaN₆ octahedron, uneven bonds, angles 74 to 107°]", "N1": "2 Ta at 1.95 and 2.04 Å (149° apart) and 3 La (1 at 2.55, 1 at 2.59 and 1 at 3.34 Å)", "N2": "2 Ta at 1.99 and 2.06 Å (163° apart) and 4 La at 2.64 to 3.11 Å", "N3": "2 Ta at 1.92 and 2.67 Å and 4 La at 2.57 to 2.87 Å", "N4": "2 Ta at 1.93 and 2.35 Å (173° apart) and 4 La (3 at 2.67 to 2.91 and 1 at 3.37 Å)", "N5": "1 N at 1.43 Å, 2 Ta at 2.10 and 2.18 Å and 3 La (1 at 2.55, 1 at 2.71 and 1 at 3.21 Å)", "N6": "1 N at 1.43 Å, 2 Ta at 2.03 and 2.16 Å and 2 La at 2.53 and 2.59 Å"}, "shortest_distances_of_other_pairs_Å": {"Ta–Ta": 3.85}, "lowest_mixture_of_other_formulas": [{"formula": "La3Ta2N6", "space_group": "I4/mmm", "share_of_atoms": 0.733, "formation_energy_eV_per_atom": -1.643, "structure_is_from": "the Materials Project"}, {"formula": "Ta3N5", "space_group": "Cmcm", "share_of_atoms": 0.178, "formation_energy_eV_per_atom": -1.274, "structure_is_from": "the Materials Project"}, {"formula": "N2", "space_group": "Pa-3", "share_of_atoms": 0.089, "formation_energy_eV_per_atom": -0.016, "structure_is_from": "the Materials Project"}], "energy_above_that_mixture_meV_per_atom": 71, "lower_form_from_a_second_start": {"space_group": "P1", "cell": {"a": 3.739, "b": 6.302, "c": 6.64, "alpha": 108.58, "beta": 97.22, "gamma": 91.2}, "sites": [["La", "1a", 0, 0, 0], ["La", "1a", 0.0933, 0.5191, 0.4703], ["Ta", "1a", 0.4841, 0.5033, 0.9671], ["Ta", "1a", 0.5935, 1.0244, 0.4569], ["N", "1a", 0.09, 0.1082, 0.4041], ["N", "1a", 0.5252, 0.8173, 0.138], ["N", "1a", 0.5314, 0.3247, 0.1475], ["N", "1a", 0.6208, 0.8306, 0.624], ["N", "1a", 0.6572, 0.3652, 0.6711], ["N", "1a", 0.962, 0.4766, 0.8327]]}}, "structure": {"cell": {"a": 3.853, "b": 5.928, "c": 6.028, "alpha": 95.41, "beta": 95.49, "gamma": 93.51}, "sites": [["La", "1a", 0, 0, 0], ["La", "1a", 0.0471, 0.4766, 0.4431], ["Ta", "1a", 0.4902, 0.4849, 0.9532], ["Ta", "1a", 0.5665, 0.9671, 0.4731], ["N", "1a", 0.079, 0.04, 0.4279], ["N", "1a", 0.5221, 0.7566, 0.1776], ["N", "1a", 0.5428, 0.2731, 0.1745], ["N", "1a", 0.5619, 0.7408, 0.6828], ["N", "1a", 0.6947, 0.2686, 0.7091], ["N", "1a", 0.9838, 0.392, 0.8422]], "relaxed_in": "r²SCAN", "before_relaxation": {"source": "a calculated one from the Alexandria database", "space_group": "P1", "cell": {"a": 3.981, "b": 5.863, "c": 5.944, "alpha": 94.36, "beta": 95.39, "gamma": 94.57}, "sites": [["La", "1a", 0, 0, 0], ["La", "1a", 0.0086, 0.5262, 0.4416], ["Ta", "1a", 0.497, 0.4849, 0.9473], ["Ta", "1a", 0.5686, 0.9881, 0.4679], ["N", "1a", 0.0782, 0.0091, 0.4216], ["N", "1a", 0.5294, 0.7496, 0.1764], ["N", "1a", 0.5552, 0.2597, 0.1754], ["N", "1a", 0.5657, 0.7358, 0.6767], ["N", "1a", 0.7271, 0.2645, 0.7102], ["N", "1a", 0.9959, 0.3973, 0.8422]]}}, "notes_on_the_results": {"notes": ["Through its 12 N, each La shares faces with 6 La and 8 Ta, and corners with 12 La. Through its 6 N, each Ta shares faces with 8 La, and corners with 6 Ta (Ta–N–Ta 134 to 176°).", "Started from a learned potential's guess instead, DFT relaxes the crystal into another form, with space group P1 and 14.68 Å³ per atom, which is 7 meV per atom lower.", "Neighbours in that form: La1 has 10 N (6 at 2.51 to 2.74, 1 at 3.12 and 3 at 3.52 to 3.79 Å), 7 Ta at 3.49 to 3.80 Å and 4 La (1 at 3.71, 2 at 3.74 and 1 at 3.90 Å) [1 more N at 3.99 Å]. La2 has 8 N at 2.48 to 2.84 Å, 7 Ta at 3.47 to 3.79 Å and 4 La (1 at 3.71, 2 at 3.74 and 1 at 3.90 Å). Ta1 has 5 N at 1.88 to 2.08 Å, 7 La at 3.47 to 3.80 Å and 4 Ta (2 at 3.74, 1 at 3.79 and 1 at 3.83 Å). Ta2 has 5 N at 1.89 to 2.15 Å, 7 La at 3.49 to 3.78 Å and 4 Ta (2 at 3.74, 1 at 3.79 and 1 at 3.83 Å). N1 and N2 have 2 Ta at 1.93 to 2.08 Å (138 to 141° apart) and 2 La at 2.48 to 2.53 Å. N3 has 1 Ta at 1.88 Å and 4 La at 2.68 to 2.84 Å. N4 has 1 Ta at 1.89 Å and 4 La (3 at 2.59 to 2.71 and 1 at 3.55 Å). N5 has 1 N at 1.46 Å, 2 Ta at 2.07 and 2.15 Å and 2 La at 2.59 and 2.71 Å. N6 has 1 N at 1.46 Å, 2 Ta at 2.02 and 2.08 Å and 2 La at 2.61 and 3.12 Å.", "The other values and the later notes are of the crystal, and not of that form.", "Another structure of this formula, one from the Materials Project in space group P2_1/c, lies 11 meV per atom below the crystal. That structure has a formation energy of −1.373 eV per atom and 13.7 Å³ per atom, and is listed with 20 atoms in its primitive cell. On its own mesh of k-points, that structure's gap is 0.8 eV in r²SCAN (a full calculation, which looks between those k-points, may find it up to 1 eV narrower, or closed).", "No moments survive from a start with parallel spins.", "The band gap is indirect, from a point near k = (0.38, 0.06, 0.11) to a point near k = (0.17, 0.07, 0.05). The least direct gap lies at a point near k = (0.29, 0.06, 0.05). Here k is in the reciprocal axes of the conventional cell."]}, "run_times": {"relaxation_and_ground_state": ["The learned potential PET-MAD, first guess at the structure, which DFT may not use (10 atoms): 26 s on 4 vCPUs (AMD EPYC).", "r²SCAN single point, 3 runs (10 atoms): from 17 s (45 k-points) to 43 s (72 k-points, spin-polarised) on 4 vCPUs (Intel Xeon), summing to 81 s.", "r²SCAN single point, 2 runs (10 atoms): 13 s (300 k-points) and 15 s (270 k-points) on 16 vCPUs (Intel Xeon).", "r²SCAN relaxation, 2 runs (10 atoms): 14 s (60 k-points, 8 steps) and 18 s (72 k-points, 7 steps) on 16 vCPUs (Intel Xeon).", "r²SCAN relaxation (10 atoms, 45 k-points, 9 steps): 38 s on 4 vCPUs (Intel Xeon).", "r²SCAN single point with band energies (10 atoms, 72 k-points, bands at 251 k-points): 18 s on 16 vCPUs (Intel Xeon).", "r²SCAN single point with band energies, 2 runs (10 atoms, 72 k-points): 25 s (bands at 45 k-points) and 46 s (bands at 83 k-points) on 4 vCPUs (Intel Xeon).", "r²SCAN+SOC single point with band energies (10 atoms, 45 k-points, bands at 14 k-points): 10 s on 16 vCPUs (Intel Xeon).", "Together these used 38 vCPU-minutes."]}}